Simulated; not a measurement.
{"property": "capture of carriers at a defect's level", "host": "4H-SiC", "formula": "SiC", "space_group": "P6_3mc", "defect": "an interstitial Ru", "symbol": "Ru_i", "level": "(-1/-2)", "series": ["Capture at the levels of Ru_i in 4H-SiC", "Capture at the (-1/-2) level of Ru_i in 4H-SiC, alone and with a neighbouring defect", "Capture at the (-1/-2) level of interstitials in 4H-SiC", "Capture at the (-1/-2) level of interstitial Ru, in several hosts"], "method": "Every value is calculated by DFT, and not measured, in our plane-wave PAW DFT code. Each is under its method's name: the screened hybrid HSE06; DD-r²SCAN, which is r²SCAN with a share of 1/ε∞ = 0.151 of unscreened exact exchange; the middle-range hybrid HISS; or plain r²SCAN, whose gap is too narrow. The cell has 160 sites, on r²SCAN's lattice, with a shifted 2×2×2 k-mesh and smooth cutoffs centred on 390 eV (HSE06 and HISS) and 450 eV (DD-r²SCAN and r²SCAN). Each charge's start came from a search of many sites, shapes and spins in r²SCAN and HSE06. HSE06 relaxed those starts. To find two states that a downhill path joins, one charge's structure is then given the other charge and relaxed. Each method relaxed both states at those spins, and followed each along the line through the minima, with closed shells kept unpolarised. Lower electronic states were searched for at both minima's structures, and not at the other points. The points take a looser SCF tolerance than the default, which moved a test's energy by under 0.2 meV. Where the carrier leaves its orbital on the defect, the difference of the two curves is extended as a straight line. Levels have Kumagai and Oba's correction (Phys. Rev. B 89, 195205), and count from that method's own band edges. The ions beyond the cell are added, as a second vibration that a point charge displaces, to the relaxation energies, Huang–Rhys factors, light, barriers and cross-sections. Cross-sections follow Alkauskas, Yan and Van de Walle (Phys. Rev. B 90, 075202), on each method's anharmonic curves. All take HSE06's electron–phonon coupling with the bands within 26 meV of the edge, uncorrected for the cell's charge, and a point charge's Sommerfeld factor at HSE06's harmonic mean mass. That analysis is by our own code. There is no spin–orbit coupling, dispersion term, vibrational entropy or narrowing of the gap by vibrations.", "lab_check": {"result": "This kind missed most of the marks that were set before it was compared with measurements. Only its levels passed. The figures are HSE06's, mostly for Si, Ge and GaN, and no gate oxide or silicon nitride was checked.", "levels": "Passed in HSE06 and DD-r²SCAN, and missed in the other two. 55 of 57 were found, and missed by 0.13 eV on average (10% of the gap), and by up to 0.67. DD-r²SCAN's missed by 0.13, HISS's by 0.18 and r²SCAN's by 0.28. Differences within a host missed by 0.14 eV, which is 90% of their mean size, though those over 0.2 eV had the right sign in 93% of pairs. The only three in oxides (Ga₂O₃ and ZnO) were all about 0.4 eV too shallow (34 to 71% of their depth). HSE06's gaps of GaN and AlN are 8% too narrow, and the other hybrids' 5 to 16% too wide. Oxides' gaps may be further off.", "relaxation_energies": "Missed. 20 were too large by 0.17 eV on average (53% of the measured mean), as an offset and not a factor, and the other hybrids' were larger still. In GaN about 0.07 eV of that comes from how the measured ones are defined. Changes within a host were good to 28%, and those over 0.1 eV had the right sign in 96% of pairs. Ten phonon energies were 37% too low, largely as they leave out the ions beyond the cell.", "light": "Missed. All 16 energies were too low, by 0.45 eV on average (17%; DD-r²SCAN's missed by 12% and HISS's by 11%) and by up to 1.3 in ZnO, though changes over 0.2 eV within a host all had the right sign. Ten widths in GaN were within 11% on average, but their order was unreliable.", "cross_sections": "Missed badly. 30 of 44 got a value. The 16 that release under three times their relaxation energy were off by a median factor of 10, and by up to 10⁵. The other 14 were off by a median factor of about 6,000, and by up to 10¹⁰ or more, nearly all too low, as were all 7 at attractive centres.", "barriers": "Missed. The cross-sections' own had a value for only 11, which missed by 0.02 eV on average, or as much as their size. Of the 16 classical barriers on the curves, 8 were under 0.1 eV, and the rest were 0.12 to 2.3 eV. So a high barrier or a small cross-section here doesn't show that the real capture is slow."}, "known_error": "A random sample, of 69 levels of 25 defects, was repeated in HSE06 in a cell about twice as large, at one k-point. In gaps over 2 eV the levels moved by 0.3% of the gap on average, the relaxation energies by 1.5% of their mean and the barriers by 5% of theirs. In narrower gaps those were 1.3%, 7% and 27%, the last mostly in a few cases. Cross-sections typically moved under twofold, but at worst by over 10⁵ (in Ge). By the later, fuller set of those repeats, about one in nine distances between the minima, and one in seven Huang–Rhys factors, moved by 10% or more. Searching 26 crossings in all coordinates changed their barriers by about 20% of their mean, and lowered 5 by over 0.1 eV. In a small cell, VASP's HSE06 repeated 172 sums of the two relaxation energies to 0.3% of their mean in the wider gaps, and to 0.5% in the narrower. In one more it ended in another electronic state, and was 55% higher. A barrier that rests on an extended curve is rough. Searching 47 defects again, with three times the random moves, found a state that was over 0.1 eV lower at 5 of their 154 stable charges (3%), all in oxides.", "definitions": "Q is the mass-weighted distance along the straight line from the higher charge's minimum (x = 0) to the lower's (x = 1). A charge's relaxation energy is its energy at the other's structure above its own minimum. Its phonon energy is from the cell's curvature along Q about that minimum, and its Huang–Rhys factor counts the phonons in its relaxation. A barrier on the curves is the least classical energy at which the two states meet, with the carrier at its band's edge. Tunnelling or a crossing off the line can make a real activation energy far lower, and a repulsive centre's field adds to it. Marcus's is (released − λ)²/4λ, for the mean relaxation energy λ, where the two are within twofold. A capture is inverted if it releases more than the final charge's relaxation energy. Light's energies are vertical ones, between the level and that band's edge. They're given where they lie in the gap and both charges keep the carrier on the defect, and don't show that it glows. A width is at half height, for a Gaussian. It takes one vibration along the line for all those in the cell, and so is narrower than they would give wherever soft and stiff ones both take part. A cross-section is for direct capture by many phonons alone, into one final structure, and is the coefficient over √(3kT/m), with the density-of-states mass. It leaves out capture through excited or hydrogen-like states, other vibrations, Auger capture and light, so a real one can be far larger. The carrier is taken to be in its band, though many oxides trap holes by themselves. A host's atom between the sites, with an empty site beside it, has sometimes just swung aside by about 1 Å, with its bonds whole. A small v is a vacancy.", "notes_with_values_in_HSE06_unless_they_name_another_method": ["Some of these results are doubtful; see the notes after them."], "band_gap_eV": {"HSE06": 3.14, "DD-r²SCAN": 3.5, "HISS": 3.68, "r²SCAN": 2.61}, "level_above_valence_band_eV": {"HSE06": 2.45, "DD-r²SCAN": 2.63, "HISS": 2.88, "r²SCAN": 2.09}, "distance_between_the_minima_u½Å": {"HSE06": 2.88, "DD-r²SCAN": 2.91, "HISS": 2.99, "r²SCAN": 2.95}, "longest_move_of_an_atom_Å": {"HSE06": 0.32, "DD-r²SCAN": 0.32, "HISS": 0.32, "r²SCAN": 0.33}, "part_of_each_relaxation_energy_from_ions_beyond_the_cell_eV": 0.09, "states": [{"charge": -1, "net_spin_μB": 1, "structure_in_HSE06": "One Ru lies between the sites, with 4 C at 1.99 to 2.18 Å and 6 Si at 2.17 to 2.48 Å. Of the host's other atoms, these have drawn apart: Si–C from 1.89 to 2.55 Å.", "relaxation_energy_eV": {"HSE06": 0.51, "DD-r²SCAN": 0.53, "HISS": 0.56, "r²SCAN": 0.5}, "phonon_energy_meV": {"HSE06": 26, "DD-r²SCAN": 27, "HISS": 27, "r²SCAN": 26}, "Huang_Rhys_factor": {"HSE06": 17.0, "DD-r²SCAN": 17.0, "HISS": 18.0, "r²SCAN": 17.0}}, {"charge": -2, "net_spin_μB": 0, "structure_in_HSE06": "One Ru lies between the sites, with 4 C at 2.09 to 2.11 Å and 6 Si at 2.26 to 2.27 Å.", "relaxation_energy_eV": {"HSE06": 0.58, "DD-r²SCAN": 0.6, "HISS": 0.64, "r²SCAN": 0.53}, "phonon_energy_meV": {"HSE06": 35, "DD-r²SCAN": 35, "HISS": 35, "r²SCAN": 34}, "Huang_Rhys_factor": {"HSE06": 15.0, "DD-r²SCAN": 15.0, "HISS": 16.0, "r²SCAN": 14.0}}], "electron_capture": {"reaction": "Ru_i(-1) + e⁻ → Ru_i(-2)", "centre": "repulsive", "energy_released_eV": {"HSE06": 0.69, "DD-r²SCAN": 0.87, "HISS": 0.8, "r²SCAN": 0.52}, "barrier_on_the_curves_eV": {"HSE06": 0.01, "DD-r²SCAN": 0.08, "HISS": 0.03, "r²SCAN": 0.0}, "Marcus's_barrier_eV": {"HSE06": 0.01, "DD-r²SCAN": 0.04, "HISS": 0.02, "r²SCAN": 0.0}, "emitted_light_eV": {"HSE06": 0.11, "DD-r²SCAN": 0.28, "HISS": 0.17}, "absorbed_light_that_frees_the_carrier_eV": {"HSE06": 1.2, "DD-r²SCAN": 1.4, "HISS": 1.36, "r²SCAN": 1.02}, "doubts_on_the_cross_section": "The coupling was taken at a minimum beyond the stretch over which the curves follow one orbital, so it may be another orbital's.", "direct_multiphonon_cross_section_at_300_K_cm²": {"HSE06": 1e-16, "DD-r²SCAN": 2.6e-17, "HISS": 7.4e-17, "r²SCAN": 1.7e-16}, "its_range_among_the_hybrids_in_decades": 0.6, "in_HSE06": {"coupling_eV_per_u½Å": 0.024, "coupling_taken_at": "Ru_i(-2)", "Sommerfeld_factor_at_300_K": 0.014, "coefficient_at_300_K_cm³_per_s": 2e-09, "cross_section_cm²": {"150 K": 2.7e-17, "450 K": 1.8e-16}, "its_activation_energy_near_300_K_eV": 0.04}}, "hole_capture": {"reaction": "Ru_i(-2) + h⁺ → Ru_i(-1)", "centre": "attractive", "energy_released_eV": {"HSE06": 2.45, "DD-r²SCAN": 2.63, "HISS": 2.88, "r²SCAN": 2.09}, "barrier_rests_on_an_extended_curve_in": "HSE06, DD-r²SCAN and HISS", "barrier_on_the_curves_eV": {"HSE06": "over 2.5", "DD-r²SCAN": "over 2.5", "HISS": "over 2.5", "r²SCAN": "not found, as too few points count"}, "Marcus's_barrier_eV": {"HSE06": 1.67, "DD-r²SCAN": 1.89, "HISS": 2.17, "r²SCAN": 1.2}, "emitted_light_eV": {"HSE06": 1.94, "DD-r²SCAN": 2.1, "HISS": 2.32, "r²SCAN": 1.59}, "absorbed_light_that_frees_the_carrier_eV": {"HSE06": 3.03, "DD-r²SCAN": 3.23, "HISS": 3.51}, "doubts_on_the_cross_section": "In HSE06 the capture releases over three times its relaxation energy, where one vibration gives far too little, and other routes usually take over. An attractive centre often captures much faster through its hydrogen-like states.", "direct_multiphonon_cross_section_at_300_K_cm²": {"HSE06": "under 1e-24", "DD-r²SCAN": "under 1e-24", "HISS": "under 1e-24"}, "in_HSE06": {"coupling_eV_per_u½Å": 0.027, "coupling_taken_at": "Ru_i(-1)", "Sommerfeld_factor_at_300_K": 27.0}}, "agreement_between_methods": {"the_level_lies": {"in the gap's upper half": "HSE06, DD-r²SCAN, HISS and r²SCAN"}, "the_lower_barrier_on_the_curves_is": {"the electron's": "HSE06, DD-r²SCAN and HISS"}, "the_electron's_capture_is": {"inverted": "HSE06, DD-r²SCAN and HISS", "not inverted": "r²SCAN"}, "the_hole's_capture_is": {"inverted": "HSE06, DD-r²SCAN, HISS and r²SCAN"}, "range_of_λ_among_the_hybrids_as_percent_of_its_mean": 9}, "atoms_in_HSE06": {"orbital_that_takes_the_carrier": "By Löwdin's projections at x = 0.5 and one k-point, which can make like atoms differ, it has 34% on Ru1 (mostly d), 20% on C1 (mostly p) and 5% on Si1 (mostly p), and 4% on the half of the atoms that is furthest from the defect.", "bonds_and_near_distances_that_change_most_Å_from_-1_to_-2": ["Si1–C1 2.548 → 2.014", "Si6–Ru1 2.478 → 2.267", "C1–Ru1 1.993 → 2.093", "Si1–Ru1 2.166 → 2.256", "Si3–C1 1.932 → 2.019", "Si6–C3 1.946 → 2.018"], "columns": "atom | place at x = 0, in Å from the defect's middle | move to x = 1, in Å | moments at x = 0 and 1, in μB | Bader charges likewise", "nearest_atoms": ["Ru1 | 0.00 0.00 0.00 | 0.07 -0.16 -0.12 | 0.34 0.00 | -1.06 -1.32", "C1 | -1.84 0.62 0.43 | 0.20 0.19 0.15 | 0.23 0.00 | -2.30 -2.66", "C2 | 1.84 0.77 0.54 | -0.07 0.05 0.04 | 0.01 0.00 | -2.69 -2.65", "C3 | 0.06 -2.10 0.50 | 0.00 -0.03 0.08 | 0.03 0.00 | -2.69 -2.66", "Si1 | 0.29 1.75 1.24 | -0.22 -0.07 -0.05 | 0.03 0.00 | 2.61 2.74", "C4 | 0.06 -0.22 -2.16 | 0.01 0.05 -0.06 | 0.03 0.00 | -2.70 -2.65", "Si2 | -1.57 -1.13 1.20 | 0.03 0.04 -0.01 | 0.03 0.00 | 2.78 2.75", "Si3 | -1.57 0.75 -1.48 | 0.04 0.00 0.05 | 0.02 0.00 | 2.80 2.75", "Si4 | 1.67 -1.08 1.19 | 0.00 -0.01 0.00 | 0.02 0.00 | 2.76 2.74", "Si5 | 1.66 0.76 -1.44 | 0.01 0.00 0.00 | 0.02 0.00 | 2.77 2.74", "Si6 | 0.07 -2.01 -1.44 | 0.00 0.01 0.01 | 0.01 0.00 | 2.82 2.75"]}, "curves_in_HSE06": {"columns": "x | Q in u½Å | the cell's energy in eV above its own minimum, of Ru_i(-1) | of Ru_i(-2). Brackets mark a point that the curve leaves out, as one charge's electrons are changing their state there or before it, and a dash one that wasn't obtained.", "points": ["-1.60 | -4.61 | 2.575 | (3.527)", "-1.20 | -3.46 | 1.404 | 2.305", "-0.83 | -2.38 | 0.624 | 1.475", "-0.50 | -1.44 | 0.209 | 0.970", "0.00 | 0.00 | 0.000 | 0.490", "0.25 | 0.72 | 0.037 | 0.324", "0.50 | 1.44 | 0.131 | 0.179", "0.75 | 2.16 | 0.264 | 0.057", "1.00 | 2.88 | (0.423) | 0.000", "1.42 | 4.08 | (0.773) | 0.321", "1.55 | 4.45 | – | 0.630", "1.75 | 5.03 | – | 1.461", "1.92 | 5.53 | – | 2.678"]}, "host_crystal": {"primitive_cell_Å": ["3.0779 0.0000 0.0000", "-1.5390 2.6655 0.0000", "0.0000 0.0000 10.0772"], "supercell_matrix": [[0, 4, 0], [2, -1, -1], [-5, -2, 0]], "nearest_image_Å": 12.3, "means_over_directions_in_r²SCAN": {"optical_permittivity": 6.64, "static_permittivity": 10.0, "mean_longitudinal_optical_phonon_meV": 121}, "masses_of_one_band_and_valley_in_HSE06": {"electron": {"density_of_states": 0.35, "harmonic_mean": 0.34}, "hole": {"density_of_states": 1.6, "harmonic_mean": 0.68}}}, "notes_on_the_results": {"notes_with_values_in_HSE06_unless_they_name_another_method": ["In HSE06, DD-r²SCAN, HISS and r²SCAN the carrier changes its orbital on the defect between the minima. The curves keep to one orbital, so barriers beyond that change are less sure."]}, "run_times": ["HSE06 relaxation and search for lower electronic states in our DFT code, 3 runs (161 atoms): 21 to 28 s each on one H100.", "HSE06 in our DFT code: both charges' relaxations, the points of both curves, and the searches for lower electronic states (161 atoms): 214 s on one H100.", "HSE06 relaxation of the perfect supercell, and band edges in the primitive cell, in our DFT code (160 atoms): 12 s on one H200.", "HSE06 electron–phonon couplings with the band edges in our DFT code (161 atoms): 113 s on one H100.", "DD-r²SCAN in our DFT code: both charges' relaxations, the points of both curves, and the searches for lower electronic states (161 atoms): 284 s on one H100.", "DD-r²SCAN relaxation of the perfect supercell, and band edges in the primitive cell, in our DFT code (160 atoms): 13 s on one H200.", "HISS in our DFT code: both charges' relaxations, the points of both curves, and the searches for lower electronic states (161 atoms): 242 s on one H100.", "HISS relaxation of the perfect supercell, and band edges in the primitive cell, in our DFT code (160 atoms): 33 s on one H200.", "r²SCAN in our DFT code: both charges' relaxations, the points of both curves, and the searches for lower electronic states (161 atoms): 3,560 s on 32 vCPUs (Intel Xeon).", "r²SCAN relaxation of the perfect supercell, and band edges in the primitive cell, in our DFT code (160 atoms): 23 s on 32 vCPUs (AMD EPYC)."]}